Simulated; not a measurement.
{"formula": "ScPdSn", "space_group": "P-62c", "property": "optical response and colour of a metal", "method": {"name": "r²SCAN", "program": "dft", "known_error": "In our tests on 21 metals, its reflectance near 633 nm missed the measured one by 4 percentage points in the median, but by 19 to 28 in copper, TiN and AuAl₂, and in an earlier test by 38 in VN."}, "notes": ["The spectrum is that of independent particles, without local fields or spin–orbit coupling. The free electrons' damping isn't calculated, but taken as 0.1 eV. The transitions between bands are smeared by 0.1 eV, and their lifetimes, which would smooth peaks and dips, are left out.", "A reflectance is a flat surface's at normal incidence, and the colour is that of its mirror reflection in daylight. They and ε are means over polarisations. The film is free-standing and has that mean ε, and the sunlight is AM1.5G. The sphere is far smaller than the wavelength, and a value for a range is a mean over photon energy.", "The lowest plasmon is taken as the first energy at which ε₁ rises through zero with an ε₂ under 2, or under 5 if that zero is sharp. The strongest peak of energy loss can lie far higher. Over 8 eV ε₁ often grazes zero, so the plasmon can be many eV wide, and another zero could have counted. Its energy hasn't been tested against measurement."], "structure": {"cell": {"a": 7.491, "c": 7.191}, "sites": [["Sc", "6h", 0.0143, 0.4002, 0.25], ["Pd", "2b", 0, 0, 0.25], ["Pd", "4f", "1/3", "2/3", 0.5318], ["Sn", "6g", 0.7249, 0, 0]], "relaxed_in": "r²SCAN", "starting_structure": "a calculated one from the Materials Project"}, "values": {"unscreened_plasma_energy_of_free_electrons_eV": 1.99, "least_unscreened_plasma_energy_over_polarisations_eV": 1.26, "polarisation_of_plasmon_and_onset": "along c", "lowest_plasmon_eV": 13.79, "interband_onset_eV": null, "reflectance_percent": {"450 nm": 50, "550 nm": 51, "633 nm": 53, "650 nm": 53}, "permittivity_at_633_nm": {"ε1": 7.3, "ε2": 24}, "interband_ε2": {"0.5 eV": 21, "0.75 eV": 18, "1 eV": 35, "1.25 eV": 29, "1.5 eV": 26, "2 eV": 24, "3 eV": 16, "5 eV": 9.1}, "colour_CIELAB": {"L*": 77, "a*": -1, "b*": 1, "C*": 2}, "sunlight_absorbed_by_an_opaque_piece_percent": 45, "daylight_through_a_10_nm_film_percent": 20, "width_of_hyperbolic_range_eV": 0.0, "absorption_of_a_small_sphere_in_water_um2_per_um3": {"400 to 700 nm": 13, "700 to 1350 nm": 3.8}, "mean_interband_ε2_from_800_to_2500_nm": 27}, "ground_state": {"method": "r²SCAN", "program": "dft", "energy_above_hull_meV_per_atom": 0, "magnetic_order": "none"}, "notes_on_the_results": {"notes": ["The free electrons' plasma energy is 1.99 eV (1.3 across c and 2.9 along c). The plasmon is given for light polarised along c, where the crystal conducts best. That polarisation's ε₁ first rises through zero at 0.65 eV, but with an ε₂ of 25 that is too damped to count as a plasmon. The lowest zero that is sharp, or has little loss, is the plasmon at 13.79 eV.", "Up to 8 eV, the mean ε₂ of the transitions between bands has a local peak of 34 at 1.0 eV. For light polarised along c, the ε₂ of the transitions between bands is already over 1 at 0.3 eV, the lowest energy that is looked at, so no onset is given. A clear window, in which it stays under 1 just above the plasmon, is looked for only where the plasmon lies under 5 eV.", "At 633 nm, depending on the polarisation, it reflects 56% across c and 48% along c, a contrast of 8 points.", "The absorption of a small sphere of it in water has no strong, clear peak between 0.5 and 5 eV, but rises to 58 μm² per μm³ by 5 eV. The sphere's plasmon needs ε₁ near −3.5 and a small ε₂.", "From 1.00 eV to 1.86 eV, ε₁ is negative for one polarisation and positive for another, and that is the widest of several such stretches. But to count as hyperbolic it has to be larger in size than ε₂ in both, and no such range is 0.05 eV wide. Within that stretch it comes nearest at 1.60 eV, where ε is 17 + 27i across c and −7.8 + 18i along c."]}, "run_times": {"this_property": ["r²SCAN single point with independent-particle optics (18 atoms, 6×6×6 k-mesh, 161 empty bands): 3.1 h on 16 vCPUs (AMD EPYC)."]}}